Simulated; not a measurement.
{"formula": "Ti4GaSi7", "space_group": "I-4m2", "property": "relaxed structure and formation energy", "method": {"name": "r²SCAN", "program": "dft", "known_error": "On alloys and other crystals with few anions or none in our tests, it missed measured formation enthalpies by 0.05 eV per atom and volumes by 1.5% on average. Its competing phases and elements may have used any of our builds. Put on one zero, their energies agreed within 0.13 meV per atom in nine of ten, but about one magnetic run in fifty ended in another state."}, "notes": ["A learned potential took the relaxation's first steps, and DFT finished it. No distortion of lower symmetry was looked for, except any that an order of spins or orbitals brings, so the crystal may be unstable against one.", "The hull is built from a list of measured and predicted phases of these elements, in the same method. Most of those were relaxed by a learned potential and then loosely by DFT, which in a few left the potential's cell as it was.", "In our tests the cohesive energies of 22 transition metals missed by 0.4 eV per atom on average, and a compound carries its elements' errors in proportion.", "The states at the Fermi level are averaged over about 0.1 eV.", "A label such as Ti1 counts that element's sites, in the structure's order.", "The formation energy is relative to ω-Ti (lower in r²SCAN than its usual form), α-Ga and diamond Si.", "The TiSi₂ in the mixture lies 23 meV per atom below its usual form, which is in space group Fddd (COD 1532210).", "Our list of phases has no other structure of this formula, so none was compared."], "structure": {"cell": {"a": 3.561, "c": 27.193}, "sites": [["Ti", "4e", 0, 0, 0.1772], ["Ti", "4f", 0, 0.5, 0.0759], ["Ga", "2a", 0, 0, 0], ["Si", "2b", 0, 0, 0.5], ["Si", "2c", 0, 0.5, 0.25], ["Si", "2d", 0, 0.5, 0.75], ["Si", "4e", 0, 0, 0.3464], ["Si", "4f", 0, 0.5, 0.595]], "relaxed_in": "r²SCAN", "before_relaxation": {"source": "a calculated one, made by putting other elements into a structure from the Materials Project or the Crystallography Open Database and relaxing it with the learned potential PET-OMat", "space_group": "I-4m2", "cell": {"a": 3.594, "c": 27.159}, "sites": [["Ti", "4e", 0, 0, 0.1772], ["Ti", "4f", 0, 0.5, 0.0763], ["Ga", "2a", 0, 0, 0], ["Si", "2b", 0, 0, 0.5], ["Si", "2c", 0, 0.5, 0.25], ["Si", "2d", 0, 0.5, 0.75], ["Si", "4e", 0, 0, 0.3458], ["Si", "4f", 0, 0.5, 0.5951]]}}, "values": {"formation_energy_eV_per_atom": -0.546, "energy_above_hull_meV_per_atom": 0, "cohesive_energy_eV_per_atom": 5.07, "band_gap_eV": 0.0, "states_at_fermi_level_per_eV_per_atom": 0.26, "unenhanced_sommerfeld_coefficient_mJ_per_K2_per_mol_of_atoms": 0.61, "density_g_per_cm3": 4.41, "volume_Å3_per_atom": 14.37, "magnetic_order": "none", "dimensions_of_bonding": 3, "is_polar": false, "nearest_neighbours_Å": {"Si–Si": 2.39, "Ga–Si": 2.52, "Ti–Si": 2.57}, "neighbours": {"Ti1": "10 Si (4 at 2.60, 4 at 2.66 and 2 at 2.86 Å) and 2 Ti at 3.28 Å", "Ti2": "8 Si (4 at 2.57, 2 at 2.73 and 2 at 2.76 Å), 2 Ga at 2.73 Å and 2 Ti at 3.28 Å", "Ga": "8 Si (4 at 2.52 and 4 at 3.14 Å) and 4 Ti at 2.73 Å", "Si1": "4 Ga at 2.52 Å and 4 Ti at 2.73 Å", "Si2 and Si3": "4 Si at 2.52 Å and 4 Ti at 2.66 Å", "Si4": "2 Si at 2.39 Å and 6 Ti (4 at 2.60 and 2 at 2.76 Å)", "Si5": "2 Si at 2.39 Å, 6 Ti (4 at 2.57 and 2 at 2.86 Å) and 2 Ga at 3.14 Å"}, "shortest_distances_of_other_pairs_Å": {"Ga–Ga": 3.56}, "lowest_mixture_of_other_formulas": [{"formula": "TiSi2", "space_group": "Cmcm", "share_of_atoms": 0.833, "formation_energy_eV_per_atom": -0.547, "structure_is_from": "the Materials Project"}, {"formula": "TiGa3", "space_group": "I4/mmm", "share_of_atoms": 0.111, "formation_energy_eV_per_atom": -0.397, "structure_is_from": "the Materials Project"}, {"formula": "TiSi", "space_group": "Pnma", "share_of_atoms": 0.056, "formation_energy_eV_per_atom": -0.796, "structure_is_from": "the Materials Project"}], "energy_above_that_mixture_meV_per_atom": -2}, "notes_on_the_results": {"notes": ["No lower state came from starting with parallel spins."]}, "run_times": {"relaxation_and_ground_state": ["r²SCAN single point, 5 runs (12 atoms): from 10 s (200 k-points, light settings) to 21 s (200 k-points, spin-polarised, light settings) on 4 vCPUs (AMD EPYC), summing to 83 s.", "r²SCAN relaxation (12 atoms, 256 k-points, 6 steps): 9 s on 16 vCPUs (AMD EPYC).", "r²SCAN single point with band energies (12 atoms, 256 k-points, bands at 151 k-points): 15 s on 16 vCPUs (AMD EPYC).", "Together these used 12 vCPU-minutes."]}}